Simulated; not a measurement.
{"formula": "BaSr2Cu3O6", "space_group": "P4/mmm", "property": "a calculation that gave no result", "of": {"calculation": "the spins' linear response", "settings": {"transition": "Curie", "functional": "r2SCAN"}}, "method": {"name": "the spins' linear response, for the crystal as relaxed in r²SCAN+U (U = 3 eV on Cu)", "program": "dft"}, "notes": ["The remaining notes are on the crystal's structure and ground state.", "r²SCAN+U can choose the wrong magnetic order, or give one to a crystal that really has none."], "caution": "The crystal's structure or ground state is in some doubt; see the notes after the results.", "structure": {"cell": {"a": 3.832, "c": 12.286}, "sites": [["Ba", "1a", 0, 0, 0], ["Sr", "2g", 0, 0, 0.3033], ["Cu", "1d", 0.5, 0.5, 0.5], ["Cu", "2h", 0.5, 0.5, 0.1691], ["O", "2h", 0.5, 0.5, 0.3556], ["O", "4i", 0, 0.5, 0.1591]], "relaxed_in": "r²SCAN+U (U = 3 eV on Cu)", "starting_structure": "a calculated one from the Alexandria database"}, "ground_state": {"method": "r²SCAN+U", "program": "dft", "energy_above_hull_meV_per_atom": 121, "magnetic_order": "ferrimagnetic", "kind_of_order_is_decided_in_this_method": false}, "notes_on_the_results": {"notes": ["The calculation in r²SCAN gave no ordering temperature. The response leaves out the U with which the crystal was relaxed. The response couldn't be completed, as happens where a moment dies on the finer mesh or the state is unstable, so there are no values.", "The remaining notes are on the crystal's structure and ground state.", "The magnetic order is undecided, since the lowest states are too close to rank with confidence.", "The ground state's Fermi level lies about 0.5 eV below a gap of about 0.5 eV, with 2 holes between them for every 24 atoms.", "The crystal comes out as a metal with its U, which suits insulators: a U favours moments, and an order of charges or orbitals that would open a gap can be missed."]}, "run_times": {"this_calculation": ["r²SCAN single point (24 atoms, 75 k-points, spin-polarised, light settings): 6.7 min on 4 vCPUs (AMD EPYC).", "r²SCAN single point with exchange couplings, stopped by an error (24 atoms, 324 k-points, spin-polarised): 27 min on 32 vCPUs (Intel Xeon).", "Together these used 15 vCPU-hours."]}}